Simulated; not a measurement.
{"formula": "MgZrN2", "space_group": "R-3m", "property": "Seebeck coefficient against doping and temperature", "of": {"carriers": "electrons"}, "method": {"name": "Boltzmann equation at a constant relaxation time, on HSE06's bands with spin–orbit coupling, as our own script fitted them to its levels and r²SCAN's", "program": "The DFT code and BoltzTraP2 26.3.1", "known_error": "In our only tests with gaps over 1 eV in r²SCAN, on three oxides and TiCoSb, whose gaps reach 2.2 eV, it fell short of all 14 measured coefficients, typically by a third."}, "notes": ["BoltzTraP2 interpolated the bands from 430 k-points that symmetry leaves distinct, and misses further points near the edges by about 1 meV.", "Each mass is that of one parabolic band with as many electrons and the same conductivity or Seebeck coefficient.", "The values without an axis are for grains of all orientations side by side.", "While one sign of carrier conducts, the coefficient depends on how the relaxation time changes with energy, and not on its length. The second set of values has scattering in proportion to the density of states, which in doped crystals missed measurements by more, nearly always falling short, and sometimes had the wrong sign.", "The highest power factor is sought among the dopings of 10¹⁷ to 10²¹ per cm³ that give the coefficient the carriers' own sign, and leave the Fermi level within 0.5 eV of the gap.", "Doping only moves the Fermi level in the static crystal's bands, which is crude at 10²¹ per cm³. Phonon drag and polarons are left out, and whether the crystal can be so doped or so heated isn't calculated.", "The remaining notes are on the crystal's structure and ground state.", "The gap in r²SCAN is typically 20 to 30% too narrow, by our tests."], "caution": "The crystal's structure or ground state is in some doubt; see the notes after the results.", "structure": {"cell": {"a": 3.214, "c": 15.383}, "sites": [["Mg", "3a", 0, 0, 0], ["Zr", "3b", 0, 0, 0.5], ["N", "6c", 0, 0, 0.2461]], "relaxed_in": "r²SCAN", "starting_structure": "a calculated one from the Alexandria database"}, "values": {"net_doping_per_cm3": [1e+18, 1e+19, 1e+20, 1e+21], "seebeck_coefficient_microvolt_per_K": {"300 K": [-488, -293, -120, -31], "600 K": [-579, -382, -194, -61], "900 K": [-634, -436, -243, -88]}, "seebeck_coefficient_with_scattering_by_density_of_states_microvolt_per_K": {"300 K": [-438, -245, -85, -16], "600 K": [-529, -332, -149, -33], "900 K": [-581, -384, -194, -51]}, "seebeck_coefficient_by_axis_microvolt_per_K": {"a": {"300 K": [-488, -293, -120, -31], "600 K": [-579, -382, -194, -61], "900 K": [-634, -436, -244, -89]}, "c": {"300 K": [-488, -292, -120, -30], "600 K": [-579, -382, -193, -60], "900 K": [-633, -435, -242, -87]}}, "conductivity_over_relaxation_time_1e18_per_ohm_m_s": {"300 K": [0.076, 0.75, 7.4, 64], "600 K": [0.073, 0.73, 7.1, 63], "900 K": [0.07, 0.7, 6.9, 62]}, "conductivity_over_relaxation_time_by_axis_1e18_per_ohm_m_s": {"a": {"300 K": [0.077, 0.77, 7.5, 65], "600 K": [0.074, 0.74, 7.3, 65], "900 K": [0.071, 0.71, 7.0, 64]}, "c": {"300 K": [0.073, 0.73, 7.1, 61], "600 K": [0.07, 0.7, 6.9, 60], "900 K": [0.067, 0.67, 6.6, 59]}}, "fermi_level_above_the_conduction_band_bottom_eV": {"300 K": [-0.08, -0.02, 0.07, 0.35], "600 K": [-0.22, -0.1, 0.04, 0.34], "900 K": [-0.38, -0.2, 0.0, 0.33]}, "conductivity_mass_in_electron_masses": {"300 K": [0.37, 0.37, 0.38, 0.44], "600 K": [0.39, 0.39, 0.39, 0.45], "900 K": [0.4, 0.4, 0.41, 0.45]}, "seebeck_mass_in_electron_masses": {"300 K": [0.96, 0.96, 0.97, 1.0], "600 K": [0.97, 0.97, 0.98, 1.0], "900 K": [0.99, 0.99, 0.99, 1.0]}, "highest_power_factor_over_relaxation_time_1e10_W_per_m_K2_s": {"300 K": 11, "600 K": 29, "900 K": 53}, "doping_at_that_power_factor_per_cm3": {"300 K": 8e+19, "600 K": 2e+20, "900 K": 4e+20}, "seebeck_coefficient_at_that_power_factor_microvolt_per_K": {"300 K": -132, "600 K": -132, "900 K": -136}, "gap_of_these_bands_eV": 2.02}, "ground_state": {"method": "r²SCAN", "program": "dft", "energy_above_hull_meV_per_atom": 11, "magnetic_order": "none"}, "notes_on_the_results": {"notes": ["The bands are r²SCAN's, corrected by a fit to HSE06's own levels at 76 k-points. Near the edges the fit misses a point that is left out of it by about 2 meV, on average.", "The bands have a gap of 2.02 eV, against a gap of 1.44 eV in r²SCAN with spin–orbit coupling.", "Within 0.3 eV of their bottom, the conduction bands have minima at the zone-boundary point k = (0, 0.5, 1) (3 valleys). Here k is in the reciprocal axes of the conventional cell. Valleys with a barrier of under 15 meV between them count as one.", "The remaining notes are on the crystal's structure and ground state.", "The crystal lies 11 meV per atom above another structure of this formula, one from the Materials Project in space group I4_1/amd."]}, "run_times": {"this_property": ["r²SCAN+SOC single point with band energies, 5 runs (4 atoms, 196 k-points): from 7 s (bands at 28 k-points) to 17 s (bands at 171 k-points) on 4 vCPUs (AMD EPYC), summing to 56 s.", "Gaussian-process model of a hybrid's correction to the bands, 3 runs: 1 s each on 4 vCPUs (AMD EPYC), summing to 3 s.", "HSE06+SOC single point with band energies, 2 runs (4 atoms, 196 k-points, light settings): 28 s (bands at 28 k-points) and 28 s (bands at 20 k-points) on 16 vCPUs (AMD EPYC).", "BoltzTraP2, band interpolation and Boltzmann transport (4 atoms, 4 bands, 430 irreducible k-points): 10 s on 4 vCPUs (AMD EPYC).", "BoltzTraP2, band interpolation and search for valleys (4 atoms, 4 bands, 430 irreducible k-points): 8 s on 4 vCPUs (AMD EPYC).", "Together these used 20 vCPU-minutes."]}}